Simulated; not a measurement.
{"formula": "Ti2Fe2CoRhAl2", "space_group": "P-4m2", "property": "electric field gradients and quadrupole couplings", "method": {"name": "r²SCAN", "program": "dft", "known_error": "In our tests on 74 crystals, 83 quadrupole couplings of various elements lay typically 10% from the measured ones, and within 25% four times in five, though small ones can be far off."}, "notes": ["The gradients are for atoms at rest. Vzz is the tensor's principal value of largest size. A coupling is the size of eQVzz/h, for the isotope's tabulated quadrupole moment Q (Stone, IAEA, INDC(NDS)-0833, 2021). A site's number counts its element's sites in the structure's order.", "The remaining notes are on the crystal's structure and ground state.", "r²SCAN puts the magnetic metals Cr, Fe and Co too low in energy beside many of their compounds, so one that has been made can seem unstable, most of all where that element is among its competing phases.", "In an intermetallic compound, boride, carbide or silicide of a transition metal, the gap in r²SCAN can be too wide as well as too narrow."], "caution": "Some of these results are doubtful; see the notes after them.", "structure": {"cell": {"a": 4.133, "c": 5.851}, "sites": [["Ti", "2g", 0, 0.5, 0.2433], ["Fe", "1a", 0, 0, 0], ["Fe", "1c", 0.5, 0.5, 0.5], ["Co", "1b", 0.5, 0.5, 0], ["Rh", "1d", 0, 0, 0.5], ["Al", "2g", 0, 0.5, 0.7539]], "relaxed_in": "r²SCAN", "starting_structure": "a calculated one from the Open Quantum Materials Database"}, "values": {"sites": {"Ti": {"Vzz_1e21_V_per_m2": 0.61, "asymmetry": 0.93, "isotope": "49Ti", "quadrupole_coupling_size_MHz": 3.63, "highest_NQR_line_MHz": 0.705}, "Fe1": {"Vzz_1e21_V_per_m2": -1.35, "asymmetry": 0.0}, "Fe2": {"Vzz_1e21_V_per_m2": 1.54, "asymmetry": 0.0}, "Co": {"Vzz_1e21_V_per_m2": -0.58, "asymmetry": 0.0, "isotope": "59Co", "quadrupole_coupling_size_MHz": 5.87, "highest_NQR_line_MHz": 1.26}, "Rh": {"Vzz_1e21_V_per_m2": 1.04, "asymmetry": 0.0}, "Al": {"Vzz_1e21_V_per_m2": 0.22, "asymmetry": 0.97, "Vzz_axis": "at right angles to c", "isotope": "27Al", "quadrupole_coupling_size_MHz": 0.777, "highest_NQR_line_MHz": 0.207}}}, "ground_state": {"method": "r²SCAN", "program": "dft", "energy_above_hull_meV_per_atom": 8, "magnetic_order": "none"}, "notes_on_the_results": {"notes": ["By Löwdin's projections, Al's p orbital along the axis of Vzz holds 0.90 electrons, and the two across it 0.89 each on average. These counts move charge from anions to cations, so they compare only between sites with like neighbours, and to about 0.03 electron. In our tests an imbalance of under 0.2 electron followed the gradient poorly.", "Where the asymmetry is near 1, Vzz's sign and axis say little."]}, "run_times": {"this_property": ["r²SCAN single point with electric field gradients (8 atoms, 392 k-points): 17 s on 4 vCPUs (AMD EPYC).", "r²SCAN single point (8 atoms, 392 k-points): 21 s on 4 vCPUs (AMD EPYC).", "Together these used 2.5 vCPU-minutes."]}}